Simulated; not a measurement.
{"property": "adsorption energy", "adsorbate": "Ni(EtCp)2", "adsorbate_name": "bis(ethylcyclopentadienyl)nickel", "adsorbate_formula": "C14H18Ni", "surface": "α-cristobalite SiO₂(101) with 4.9 single silanols per nm²", "series": ["Adsorption of compounds of Ni on α-cristobalite SiO₂(101) with 4.9 single silanols per nm², changing the ligands", "Adsorption of the compounds M(EtCp)2 on α-cristobalite SiO₂(101) with 4.9 single silanols per nm², changing the central atom M", "Adsorption of Ni(EtCp)2 on the metals, nitrides and oxides that meet in selective deposition, changing the surface"], "definition": "The energy of the slab with one adsorbate, less those of the relaxed clean slab and the free adsorbate, so that a negative one means binding. It has no zero-point, thermal or spin–orbit term.", "method": "Plane-wave PAW DFT, with a dipole correction and Gaussian smearing of 0.01 eV, extrapolated to none. r²SCAN+rVV10 relaxed the slabs at a cutoff of 570 eV with the Γ point. rev-vdW-DF2, RPBE-D3, HSE06-D3 and ωB97M-V are self-consistent single points on those structures, at 510 eV (570 for ωB97M-V). D3 is the dftd3 library's, with zero damping for RPBE and Becke–Johnson damping for HSE06. The free adsorbate is in a box, at Γ, relaxed from a conformer that the learned potential OrbMol chose. The DFT code's cutoffs are the middle of a smooth edge, and its single points have its search for lower electronic states. Its runs with the adsorbate are spin-polarised, with a free moment.", "slab": "The slab was cut from the bulk crystal, with two sheets of tetrahedra. Its lowest layers are held at the bulk's places, and their cut bonds are capped with H. Its top was annealed with the learned potential PET-MAD-S 1.6, and r²SCAN+rVV10 then chose among several forms. Its cell has 64 O, 32 Si and 16 H, and one adsorbate on one side, which is 0.61 per nm².", "search": "The learned potential PET-MAD with D3 and another learned potential proposed poses from 240 starts and 48 further moves. DFT took a few steps in 14 trials, and went on to relax 4. The search was for the whole molecule, and didn't look for its reactions, whose products may lie much lower. A further search with PET-MAD, from 80 more starts, let the molecule's ligands slip on its metal, and DFT's trials include its best whole poses. Starts were put in contact, so a barrier may lie between the gas and a structure here.", "known_errors": "Against 14 measured energies of small molecules on hydroxylated silica, r²SCAN+rVV10 failed our check. It missed them by 0.51 eV on average (95% of their mean), mostly binding too strongly, and changes between like cases by 0.30 eV (326%). The other methods' errors in the energies were 83% in rev-vdW-DF2, 78% in RPBE-D3, 101% in HSE06-D3 and 93% in ωB97M-V. All but one of those cases set a powder against the best site of a small patch of glass, which has deep hollows and strained Si. They leave out additions across a Si–O bond, by a rule made after the first results. On quartz, the one crystal, r²SCAN+rVV10's error was 5%. None of those adsorbates had Ni. In 76 adsorptions of molecules on silicon and, less often, its oxide and nitride, mostly weak ones, the mean differences from our values corrected to CCSD(T) were 8% (0.05 eV) for r²SCAN+rVV10, 10% for rev-vdW-DF2, 12% for ωB97M-V, 15% for RPBE-D3 and 17% for HSE06-D3. In 70 random cases, two searches that were at least as thorough as this one differed by over 0.05 eV in five (by up to 1.2 eV, or about 50%), and in a sixth only one of them found a minimum with the molecule whole. So a lower structure is missed in a few per cent or more. In 25 cases, 1.3 to 2 times the area moved the energy by 0.02 eV on average (1%), and 0.19 at most. In 27 cases on nine crystalline faces, a slab half as thick again moved it by 0.01 eV on average (1%) and 0.08 at most, but on rutile TiO₂(110) the thickness moved it by up to 0.3 eV (12%).", "adsorption_energy_eV": {"r²SCAN+rVV10": -0.92, "rev-vdW-DF2": -0.81, "RPBE-D3": -0.83, "HSE06-D3": -0.97, "ωB97M-V": -0.96}, "agreement": "The 5 functionals agree on the sign. They span 0.16 eV, or 17% of r²SCAN+rVV10's value.", "log10_of_the_desorption_rate_per_s": {"about": "Only an estimate, which takes the binding energy for the barrier. Its prefactor of 1e16 per second is assumed, and could be off by two or three powers of ten. Each 0.1 eV of error in the energy is about another, and r²SCAN+rVV10 mostly binds too strongly, so the true rate is probably higher, and may lie outside the range. A reaction may come first.", "150 °C": {"r²SCAN+rVV10": 5, "range_over_the_functionals": [4, 6]}, "300 °C": {"r²SCAN+rVV10": 8, "range_over_the_functionals": [7, 9]}}, "in_r²SCAN+rVV10": {"geometry": {"about": "A bond here is a distance within 0.4 Å of the sum of two covalent radii, or 0.3 Å with H.", "binding": "No atom of it is within bonding distance of the surface, and it has no ordinary hydrogen bond.", "pair_that_comes_nearest_to_a_bond_ang": {"adsorbate C to surface H": 2.16}, "height_of_its_lowest_C_over_the_outermost_O_ang": 1.38, "its_most_changed_bonds_free_and_adsorbed_ang": {"Ni–C": [[2.158, 2.192], [2.167, 2.136], [2.166, 2.144], [2.169, 2.152]]}, "largest_move_in_the_slab_but_for_H_ang": {"O": 0.35}, "shortest_distance_to_its_periodic_images_ang": 6.06}, "parts_of_the_energy_eV": {"straining_the_slab": 0.14, "straining_the_adsorbate": 0.02, "between_its_periodic_images_without_the_slab": -0.01, "joining_the_two_in_those_shapes": -1.07}, "rVV10's_term_within_the_whole_eV": -0.5, "bader_charges_e": {"net_on_the_adsorbate's_atoms": 0.05}, "dipole_of_the_free_adsorbate_debye": 0.52, "shift_of_the_vacuum_level_on_adsorption_eV": -0.3, "moments_muB": {"free_adsorbate": 2.0, "clean_slab": 0.0, "slab_with_the_adsorbate": 2.0, "of_which_on_the_adsorbate_by_hirshfeld": 1.98}, "structure": {"about": "In Å, from the slab's nearest atom, with z along the outward normal.", "cell_ang": [[12.857, 0.0, 0.0], [-2.052, 12.692, 0.0], [0.0, 0.0, 32.0]], "adsorbate": ["Ni 0.81 -2.27 3.06", "C -0.26 -3.75 4.18", "C 0.70 -4.42 3.37", "C 0.39 -5.41 2.29", "C 1.46 -5.52 1.21", "C 1.98 -3.95 3.77", "C 1.81 -3.01 4.82", "C 0.42 -2.89 5.08", "H -1.34 -3.88 4.11", "H -0.57 -5.16 1.84", "H 0.25 -6.40 2.76", "H 1.13 -6.21 0.42", "H 1.66 -4.55 0.75", "H 2.40 -5.91 1.60", "H 2.92 -4.23 3.33", "H 2.60 -2.46 5.33", "H -0.04 -2.24 5.81", "C 0.37 -1.88 1.01", "C -0.55 -1.12 1.80", "C -2.04 -1.23 1.80", "C -2.56 -2.48 1.11", "C 0.24 -0.21 2.58", "C 1.61 -0.41 2.27", "C 1.69 -1.44 1.29", "H 0.09 -2.67 0.33", "H -2.40 -1.20 2.84", "H -2.47 -0.35 1.32", "H -2.14 -3.39 1.55", "H -2.30 -2.48 0.05", "H -3.65 -2.53 1.18", "H -0.16 0.49 3.30", "H 2.44 0.12 2.70", "H 2.59 -1.85 0.86"], "nearest_atoms_of_the_slab": ["H 0.00 0.00 0.00", "O 3.93 -2.88 -0.66", "H 2.89 0.29 -0.03", "O -0.39 -4.00 -1.73", "H -5.45 -3.51 -0.34", "O -5.74 -2.60 -0.43", "O -1.98 -5.73 -0.39", "H 4.85 -2.71 -0.40", "H -1.63 -6.62 -0.26", "O 0.78 -7.32 -2.16", "O -2.97 -4.16 -2.18", "O 0.77 -1.63 -2.26", "O 1.77 -8.94 -0.42", "O -4.09 -0.86 -1.71", "O 0.08 0.54 -0.81", "O 3.68 0.77 -0.28", "Si 0.68 -3.20 -2.66", "Si 2.11 -8.19 -1.82", "O -1.60 -0.71 -2.53", "Si -1.64 -5.01 -1.82", "O 3.37 -7.18 -1.73", "O 2.14 -3.81 -2.38", "H -0.51 -9.15 -0.40", "Si -0.08 -0.26 -2.22", "Si -5.38 -1.84 -1.83", "Si 3.70 -3.45 -2.16", "Si -3.07 -0.07 -2.69", "H -4.32 -5.94 -0.40"]}}, "orbital_levels_from_the_vacuum_eV": {"about": "A thin slab's edges differ from a thick crystal's, and may be those of either face. An empty level within 1.2 eV of the vacuum is left out.", "r²SCAN+rVV10": {"clean_slab_over_the_whole_zone": {"highest_filled": -8.31, "lowest_empty": -1.59}, "free_adsorbate": {"highest_filled": -3.85, "lowest_empty": -2.01}, "with_the_adsorbate_on_the_mesh": {"highest_filled": -4.15, "lowest_empty": -2.34, "shares_of_those_on_the_adsorbate": [0.98, 0.97]}}, "HSE06": {"clean_slab_over_the_whole_zone": {"highest_filled": -9.17, "lowest_empty": -1.4}, "free_adsorbate": {"highest_filled": -4.59}, "with_the_adsorbate_on_the_mesh": {"highest_filled": -4.87, "lowest_empty": -1.45, "shares_of_those_on_the_adsorbate": [0.98, 0.97]}}}, "runs_below": "They are those on the slab with its adsorbate, and any that ran out of memory. The references' had like inputs, and are left out with their warnings. The first steps were stopped after six on purpose, which the DFT code can call a failure.", "run_times": ["run in the DFT code that needed more memory, 3 runs: 20 to 725 s each on 8 vCPUs (AMD EPYC).", "relaxations with a learned potential, and not DFT (145 atoms): 53 s on one shared H100.", "search for poses with the learned potential PET-MAD-S 1.6.0 and D3, 2 runs (145 atoms): 1,723 to 1,775 s each on 16 vCPUs (AMD EPYC, Intel Xeon).", "r²SCAN+rVV10 first steps from several poses in the DFT code, 4 runs (145 atoms): 519 to 1,332 s each on 8 vCPUs (AMD EPYC).", "r²SCAN+rVV10 relaxation, 4 runs (145 atoms): 108 to 812 s each on 8 vCPUs (AMD EPYC).", "r²SCAN+rVV10 relaxation (145 atoms): 339 s on 16 vCPUs (AMD EPYC).", "r²SCAN+rVV10 single point, 2 runs (145 atoms): 539 to 595 s each on 8 vCPUs (AMD EPYC, Intel Xeon).", "rev-vdW-DF2 and RPBE single points (145 atoms): 280 s on 8 vCPUs (AMD EPYC).", "HSE06 single point (145 atoms): 24 s on one H200.", "ωB97M-V single point (145 atoms): 62 s on one H200."]}